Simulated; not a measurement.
{"formula": "LaPdGa", "space_group": "Pnma", "property": "surface energy and work function", "of": {"face": "(1 0 0)", "termination": "Pd, with Ga at 0.33 Å beneath it as cut"}, "method": {"name": "r²SCAN on a slab", "program": "our DFT code", "known_error": "In our r²SCAN tests, work functions were 0.2 eV too low on average and up to 0.7 (37 faces of 16 crystals), and five elements' mean surface energies within 21% of measurement; compounds' are untested."}, "notes": ["The surface stress is rough: in our test on one face of a metal, it went from 0.8 to 1.9 N/m with the mesh and the thickness.", "The cut breaks 16.8 La–Ga (3.33 to 3.39 Å), 16.8 La–Pd (2.92 to 3.38 Å), 5.6 La–La (3.75 Å) and 5.6 Pd–Ga (2.67 Å) bonds per nm², for the two new faces together.", "The slab is bare and stoichiometric. A learned potential (PET-OMat) chose its cut and starting positions, from which r²SCAN relaxed it. A reconstruction may have been missed, and no other thickness was tried."], "caution": "The crystal's structure or ground state is in some doubt; see the notes after the results.", "values": {"surface_energy_J_per_m2": 1.23, "work_function_eV": 3.8, "tensile_surface_stress_averaged_over_directions_N_per_m": 0.5, "outer_atoms_move_out_from_slab_middle_A": {"Pd": -0.33}}, "structure": {"cell": {"a": 7.289, "b": 4.642, "c": 7.707}, "sites": [["La", "4c", 0.0319, 0.25, 0.192], ["Pd", "4c", 0.2903, 0.25, 0.9023], ["Ga", "4c", 0.1638, 0.25, 0.5772]], "relaxed_in": "r²SCAN", "starting_structure": "a calculated one from the Open Quantum Materials Database", "slab": {"atoms": 24, "thickness_A": 14.6, "surface_cell": {"a": 4.64, "b": 7.71, "gamma": 90.0}}}, "ground_state": {"method": "r²SCAN", "program": "our DFT code", "energy_above_hull_meV_per_atom": 0, "magnetic_order": "none"}, "notes_on_the_results": {"notes": ["Another cut of this face gives 1.11 J/m².", "The remaining notes are on the crystal's structure and ground state.", "Only estimates put some other structures of this formula higher, so one may still be lower. They rest partly on a stored DFT result in ABINIT's r²SCAN, shifted by a fit to the scale of our DFT code's r²SCAN, and partly on a structure that a learned potential relaxed, and DFT didn't."]}, "run_times": {"this_property": ["The learned potential PET-OMat, first guess at the structure, which DFT may not use (12 atoms): 10 s on 4 vCPUs (AMD EPYC).", "The learned potential PET-OMat, screening and relaxations of candidate slabs, 3 runs (at most 112 atoms): from 49 s (1 face) to 4.2 min (13 faces) on 16 vCPUs (AMD EPYC), summing to 5.9 min.", "Our DFT code, r²SCAN relaxation in a fixed cell (24 atoms, 32 k-points, cell with vacuum, 6 steps): 2.4 min on 4 vCPUs (Intel Xeon 6975P-C).", "Our DFT code, r²SCAN single point, 3 runs: from 54 s (12 atoms, 864 k-points) to 4.7 min (24 atoms, 72 k-points, cell with vacuum) on 4 vCPUs, summing to 7.0 min.", "Our DFT code, r²SCAN relaxation in a fixed cell, 4 runs (24 atoms, 40 k-points, cell with vacuum): from 28 s (6 steps) to 46 s (5 steps) on 16 vCPUs, summing to 2.2 min.", "Our DFT code, r²SCAN single point, 5 runs: from 20 s (12 atoms, 864 k-points) to 1.9 min (24 atoms, 96 k-points, cell with vacuum) on 16 vCPUs, summing to 4.1 min.", "Together these used 3.9 vCPU-hours.", "These runs were for 5 cuts of its faces together."]}}